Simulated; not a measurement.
{"formula": "RbClO2", "space_group": "Cmcm", "property": "band gap", "method": {"name": "HSE06, without phonons or spin–orbit coupling, but for the values that name the coupling", "program": "dft", "known_error": "In our tests on crystals other than halides to which it gave 4 to 6 eV, HSE06 missed 14 measured band gaps by 0.4 eV on average, nearly always too narrow, and 28 edges of absorption by as much, either way."}, "notes": ["Coordinates of k are in the reciprocal axes of the conventional cell."], "values": {"band_gap_eV": 4.23, "gap_type": "indirect", "valence_top_at": "Γ", "conduction_bottom_at": "zone-boundary point k = (0, 1, 0)", "least_direct_gap_eV": 4.75, "least_direct_gap_at": "zone-boundary point k = (0.5, 0.5, 0)", "band_gap_with_spin_orbit_eV": 4.23}, "structure": {"cell": {"a": 6.351, "b": 6.46, "c": 7.811}, "sites": [["Rb", "4a", 0, 0, 0], ["Cl", "4c", 0, 0.4664, 0.25], ["O", "8g", 0.2011, 0.3242, 0.25]], "relaxed_in": "r²SCAN", "starting_structure": "a calculated one from the Materials Project"}, "ground_state": {"method": "r²SCAN", "program": "dft", "energy_above_hull_meV_per_atom": 357, "band_gap_eV": 2.87, "magnetic_order": "none"}, "notes_on_the_results": {"notes": ["Spin–orbit coupling doesn't change the gap in r²SCAN on this structure, and so is taken not to change HSE06's."]}, "run_times": {"this_property": ["HSE06 single point with band energies (8 atoms, 75 k-points, bands at 7 k-points): 12 s on 16 vCPUs (AMD EPYC).", "r²SCAN+SOC single point with band energies (8 atoms, 75 k-points, with a search for the band edges over many further k-points): 6 s on 16 vCPUs (AMD EPYC).", "Together these used 4.8 vCPU-minutes.", "Of these, the runs added for a study of the band edges with spin–orbit coupling (methods run: r²SCAN+SOC) used 96 vCPU-seconds.", "A calculation may also rest on runs that weren't added for it."]}}